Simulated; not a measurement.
{"formula": "PdPt3S8", "space_group": "R-3m", "property": "relaxed structure and formation energy", "method": {"name": "r²SCAN+rVV10", "program": "dft", "known_error": "On layered crystals in our tests, it missed measured formation enthalpies by 0.08 eV per atom and volumes by 1.9% on average. Its competing phases and elements may have used any of our builds. Put on one zero, their energies agreed within 0.13 meV per atom in nine of ten, but about one magnetic run in fifty ended in another state."}, "notes": ["The values with spin–orbit coupling rest on a further run, with no atom moved. All the others leave it out.", "The hull is built from a list of measured and predicted phases of these elements, in the same method. Most of those were relaxed by a learned potential and then loosely by DFT, which in a few left the potential's cell as it was.", "In our tests the cohesive energies of 22 transition metals missed by 0.4 eV per atom on average, and a compound carries its elements' errors in proportion.", "A label such as S1 counts that element's sites, in the structure's order.", "The formation energy is relative to fcc Pd (ferromagnetic in r²SCAN+rVV10, unlike the real metal; the moments lower that metal by about 10 meV per Pd atom), fcc Pt and orthorhombic S₈.", "Our list of phases has no other structure of this formula, so none was compared."], "caution": "Some of these results are doubtful; see the notes after them.", "values": {"formation_energy_eV_per_atom": -0.385, "energy_above_hull_meV_per_atom": 34, "cohesive_energy_eV_per_atom": 4.34, "band_gap_eV": 0.57, "gap_is_direct": false, "least_direct_gap_eV": 0.67, "density_g_per_cm3": 6.64, "volume_Å3_per_atom": 19.77, "magnetic_order": "none", "formation_energy_with_spin_orbit_eV_per_atom": -0.388, "band_gap_with_spin_orbit_eV": 0.55, "least_direct_gap_with_spin_orbit_eV": 0.65, "dimensions_of_bonding": 2, "is_polar": false, "nearest_neighbours_Å": {"Pt–S": 2.38, "Pd–S": 2.39}, "neighbours": {"Pd": "6 S at 2.39 Å [PdS₆ octahedron, angles 85 to 95°]", "Pt": "6 S (4 at 2.38 and 2 at 2.39 Å) [PtS₆ octahedron, angles 85 to 95°]", "S1": "3 Pt at 2.39 Å", "S2": "2 Pt at 2.38 Å and 1 Pd at 2.39 Å"}, "shortest_distances_of_other_pairs_Å": {"Pd–Pt": 3.52, "Pt–Pt": 3.52}, "lowest_mixture_of_other_formulas": [{"formula": "PtS2", "space_group": "P-3m1", "share_of_atoms": 0.75, "formation_energy_eV_per_atom": -0.444, "structure_is_from": "the Materials Project"}, {"formula": "PdS2", "space_group": "Pbca", "share_of_atoms": 0.25, "formation_energy_eV_per_atom": -0.343, "structure_is_from": "the Materials Project"}], "energy_above_that_mixture_meV_per_atom": 34}, "structure": {"cell": {"a": 7.046, "c": 16.555}, "sites": [["Pd", "3a", 0, 0, 0], ["Pt", "9e", 0.5, 0, 0], ["S", "6c", 0, 0, 0.2581], ["S", "18h", 0.1662, 0.8338, 0.5913]], "relaxed_in": "r²SCAN+rVV10", "before_relaxation": {"source": "a calculated one from the Alexandria database", "space_group": "C2/m", "cell": {"a": 12.378, "b": 7.147, "c": 7.375, "beta": 124.67}, "sites": [["Pd", "2a", 0, 0, 0], ["Pt", "2b", 0, 0.5, 0], ["Pt", "4e", 0.25, 0.25, 0], ["S", "4i", 0.2362, 0, 0.2034], ["S", "4i", 0.2644, 0, 0.7968], ["S", "8j", 0.0147, 0.2509, 0.7966]]}}, "notes_on_the_results": {"notes": ["DFT reaches this structure both by itself and after a learned potential has taken the relaxation's first steps. No distortion of lower symmetry was looked for, except any that an order of spins or orbitals brings, so the crystal may be unstable against one.", "With a gap as narrow as this crystal's, r²SCAN+rVV10 can put the wrong valley lowest, as it does in Ge.", "The crystal's relaxation began in space group C2/m with 12 atoms in the primitive cell, and ended within 0.03 Å of the higher symmetry of space group R-3m.", "Through its 6 S, Pd shares edges with 6 Pt. Through its 6 S, Pt shares edges with 2 Pd and 4 Pt.", "The strongest bonds, judged by their lengths, form layers, and the shortest contact between those is S–S at 3.64 Å.", "No moments survive from a start with parallel spins.", "The band gap is indirect, from a point near k = (0, 0.33, 0.67) to the zone-boundary point k = (0, 0.5, 1). The least direct gap lies at the zone-boundary point k = (0, 0.5, 1). Here k is in the reciprocal axes of the conventional cell.", "At its size, the gap in r²SCAN+rVV10 is typically 20 to 40% too narrow, by our tests, and can be under half the real one."]}, "run_times": {"relaxation_and_ground_state": ["The learned potential PET-MAD, first guess at the structure, which DFT may not use (12 atoms): 7 s on 4 vCPUs (AMD EPYC).", "r²SCAN+rVV10 single point, 3 runs (12 atoms): from 8 s (48 k-points) to 13 s (45 k-points, spin-polarised) on 4 vCPUs (AMD EPYC), summing to 34 s.", "r²SCAN+rVV10 single point, 2 runs (12 atoms, 192 k-points): 10 to 13 s each on 16 vCPUs (AMD EPYC).", "r²SCAN+rVV10 relaxation, 3 runs (12 atoms): from 10 s (48 k-points, 5 steps) to 14 s (168 k-points, 2 steps) on 16 vCPUs (AMD EPYC), summing to 37 s.", "r²SCAN+rVV10 relaxation (12 atoms, 24 k-points, 6 steps): 14 s on 4 vCPUs (AMD EPYC).", "r²SCAN+rVV10 single point with band energies, 3 runs (12 atoms, 105 k-points): from 7 s (bands at 30 k-points) to 13 s (bands at 152 k-points) on 16 vCPUs (AMD EPYC), summing to 29 s.", "r²SCAN+rVV10+SOC single point with band energies (12 atoms, 48 k-points, bands at 12 k-points): 13 s on 16 vCPUs (AMD EPYC).", "Together these used 31 vCPU-minutes."]}}